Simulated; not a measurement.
{"formula": "SrMnAl3", "space_group": "Pm-3m", "property": "electric field gradients and quadrupole couplings", "method": {"name": "r²SCAN", "program": "dft", "known_error": "In our tests on 74 crystals, none a known magnet or with a U, 83 quadrupole couplings lay typically 10% from the measured ones, but small ones can be far off, and in four salts with nearly degenerate d orbitals Fe's Mössbauer splittings were mostly 1.6 to 3 times too large."}, "notes": ["The gradients are for atoms at rest. Vzz is the tensor's principal value of largest size. A coupling is the size of eQVzz/h, for the isotope's tabulated quadrupole moment Q (Stone, IAEA, INDC(NDS)-0833, 2021).", "The gradients are those of the magnetic state, whose order, uneven filling of the orbitals or slight distortion can give a site a gradient or an asymmetry that the structure's symmetry forbids. Where it makes a site's atoms differ, the largest is given. An NQR line leaves out the hyperfine field of that order, which would split it.", "The remaining notes are on the crystal's structure and ground state.", "r²SCAN can give a metal moments that are too large, or that the real one lacks, and can choose the wrong order."], "values": {"sites": {"Sr": {"Vzz_1e21_V_per_m2": 0.0}, "Mn": {"Vzz_1e21_V_per_m2": 0.0}, "Al": {"Vzz_1e21_V_per_m2": -5.73, "asymmetry": 0.0, "Vzz_axis": "along ⟨100⟩ (towards a neighbouring Mn)", "isotope": "27Al", "quadrupole_coupling_size_MHz": 20.3, "highest_NQR_line_MHz": 6.09}}}, "structure": {"cell": {"a": 4.726}, "sites": [["Sr", "1a", 0, 0, 0], ["Mn", "1b", 0.5, 0.5, 0.5], ["Al", "3c", 0, 0.5, 0.5]], "relaxed_in": "r²SCAN", "starting_structure": "a calculated one from the Alexandria database"}, "ground_state": {"method": "r²SCAN", "program": "dft", "energy_above_hull_meV_per_atom": 139, "magnetic_order": "antiferromagnetic"}, "notes_on_the_results": {"notes": ["Among the atoms of Al, Vzz lies along 3 different directions.", "By Löwdin's projections, Al's p orbital along the axis of Vzz holds 0.83 electrons, and the two across it 0.64 each on average. These counts move charge from anions to cations, so they compare only between sites with like neighbours, and to about 0.03 electron. In our tests an imbalance of under 0.2 electron followed the gradient poorly."]}, "run_times": {"this_property": ["r²SCAN single point with electric field gradients, 2 runs (10 atoms, spin-polarised): 9 s (1,024 k-points) and 14 s (12×12×12 k-mesh) on 16 vCPUs (AMD EPYC).", "r²SCAN single point (10 atoms, 432 k-points, spin-polarised): 25 s on 4 vCPUs (AMD EPYC).", "Together these used 7.8 vCPU-minutes."]}}